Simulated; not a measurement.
{"formula": "MgRuP", "space_group": "P4/nmm", "property": "orbital make-up of the electronic states", "method": {"name": "r²SCAN, with Löwdin's projections of the states", "program": "our DFT code", "known_error": "In our tests on 61 crystals, our DFT code and VASP agreed within 0.05 eV on a centre and 1 point on a share nine times in ten, but another choice of orbitals often changes a share by 10 to 60% of itself, and typically moves a centre by 0.1 eV, or by 0.3 for an early metal's d and 0.7 for a metal's p."}, "notes": ["Our DFT code projects the states on free atoms' orbitals, made orthogonal by Löwdin's method, and our own script averages over energy, so counts and shares are approximate.", "A shell's centre is the mean energy of the middle 80% of its filled states, over all its element's atoms, and its marks are the means around their 10% and 90% points. Its count includes its share of the bonds, so a formally empty shell has one too.", "Energies are from the Fermi level, and states are counted down to −12 eV, or −17 for P 3p. A shell may have gaps between its marks, so its centre is a mean and needn't be a level. Weight in a distant band can pull a mark far out, and the centre too.", "Densities of states are of both spins, and are converged to about 5%, except beside narrow peaks and in dips. Those at the Fermi level are averaged over about 0.1 eV, so beside a steep edge they take in its tail.", "The rest of the states lies in shells that aren't named, such as most elements' outer s, or in no orbital, as between the atoms. Most metals' empty p shells aren't projected on, so their neighbours' counts and shares take in part of that weight."], "caution": "The crystal's structure or ground state is in some doubt; see the notes after the results.", "structure": {"origin_choice": 2, "cell": {"a": 4.025, "c": 5.78}, "sites": [["Mg", "2c", 0.25, 0.25, 0.3335], ["Ru", "2a", 0.75, 0.25, 0], ["P", "2c", 0.25, 0.25, 0.7818]], "relaxed_in": "r²SCAN", "starting_structure": "a calculated one from the Alexandria database"}, "values": {"filled_shells": {"Ru 4d": {"electrons_per_atom": 7.5, "centre_eV": -3.29, "lower_mark_eV": -6.2, "upper_mark_eV": -1.3}, "P 3p": {"electrons_per_atom": 3.9, "centre_eV": -5.19, "lower_mark_eV": -7.0, "upper_mark_eV": -2.0}}, "states_at_the_fermi_level_per_eV_per_atom": 0.52, "mean_states_per_eV_per_atom_in_ranges_from_the_fermi_level": {"−1.5 to 0 eV": 0.32, "−0.3 to 0 eV": 0.39, "0 to 0.3 eV": 0.53, "0 to 1.5 eV": 0.54}, "shares_at_the_fermi_level_percent": {"Ru 4d": 41, "P 3p": 21, "the rest": 38}, "states_at_the_fermi_level_per_eV_per_atom_of_its_element": {"Ru 4d": 0.64, "P 3p": 0.32}}, "ground_state": {"method": "r²SCAN", "program": "our DFT code", "energy_above_hull_meV_per_atom": 51, "magnetic_order": "none"}, "notes_on_the_results": {"notes": ["Within 1.5 eV of the Fermi level the density of states, per eV and atom and averaged over about 0.1 eV, is highest (0.90) at +1.30 eV. Within 1.5 eV of the Fermi level it is lowest (0.21) at −0.65 eV.", "The remaining notes are on the crystal's structure and ground state.", "The crystal lies 51 meV per atom above another structure of this formula, one from OQMD in space group Pnma."]}, "run_times": {"this_property": ["Our DFT code, r²SCAN single point with density of states (6 atoms, 486 k-points, 3,072-point k-mesh for the density of states): 35 s on 4 vCPUs (Intel Xeon)."]}}